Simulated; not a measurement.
{"formula": "Au7Ga2", "space_group": "P-62m", "property": "relaxed structure and formation energy", "method": {"name": "r²SCAN", "program": "dft", "known_error": "On alloys and other crystals with few anions or none in our tests, it missed measured formation enthalpies by 0.05 eV per atom and volumes by 1.5% on average. Its competing phases and elements may have used any of our builds. Put on one zero, their energies agreed within 0.13 meV per atom in nine of ten, but about one magnetic run in fifty ended in another state."}, "notes": ["A learned potential took the relaxation's first steps, and DFT finished it. No distortion of lower symmetry was looked for, except any that an order of spins or orbitals brings, so the crystal may be unstable against one.", "The values with spin–orbit coupling rest on a further run, with no atom moved. All the others leave it out.", "The hull is built from a list of measured and predicted phases of these elements, in the same method. Most of those were relaxed by a learned potential and then loosely by DFT, which in a few left the potential's cell as it was.", "In our tests the cohesive energies of 22 transition metals missed by 0.4 eV per atom on average, and a compound carries its elements' errors in proportion.", "The states at the Fermi level are averaged over about 0.1 eV.", "A label such as Au1 counts that element's sites, in the structure's order.", "The formation energy is relative to fcc Au and α-Ga.", "Our list of phases has no other structure of this formula, so none was compared."], "structure": {"cell": {"a": 7.724, "c": 8.97}, "sites": [["Au", "1a", 0, 0, 0], ["Au", "2d", "1/3", "2/3", 0.5], ["Au", "3f", 0.3694, 0, 0], ["Au", "3g", 0.7278, 0, 0.5], ["Au", "6i", 0.3569, 0, 0.33], ["Au", "6i", 0.6828, 0, 0.168], ["Ga", "2e", 0, 0, 0.3045], ["Ga", "4h", "1/3", "2/3", 0.1904]], "relaxed_in": "r²SCAN", "before_relaxation": {"source": "a measured one from the Crystallography Open Database", "space_group": "P-62m", "cell": {"a": 7.724, "c": 8.751}, "sites": [["Au", "1a", 0, 0, 0], ["Au", "2d", "1/3", "2/3", 0.5], ["Au", "3f", 0.369, 0, 0], ["Au", "3g", 0.722, 0, 0.5], ["Au", "6i", 0.363, 0, 0.332], ["Au", "6i", 0.688, 0, 0.17], ["Ga", "2e", 0, 0, 0.314], ["Ga", "4h", "1/3", "2/3", 0.175]]}}, "values": {"formation_energy_eV_per_atom": -0.077, "energy_above_hull_meV_per_atom": 27, "cohesive_energy_eV_per_atom": 3.37, "band_gap_eV": 0.0, "states_at_fermi_level_per_eV_per_atom": 0.23, "unenhanced_sommerfeld_coefficient_mJ_per_K2_per_mol_of_atoms": 0.55, "density_g_per_cm3": 16.32, "volume_Å3_per_atom": 17.16, "magnetic_order": "none", "formation_energy_with_spin_orbit_eV_per_atom": -0.08, "band_gap_with_spin_orbit_eV": 0.0, "states_at_fermi_level_with_spin_orbit_per_eV_per_atom": 0.23, "dimensions_of_bonding": 3, "is_polar": false, "nearest_neighbours_Å": {"Au–Ga": 2.65, "Au–Au": 2.84}, "neighbours": {"Au1 and Au2": "2 Ga at 2.73 to 2.78 Å and 9 Au at 2.84 to 2.92 Å", "Au3": "9 Au (3 at 2.85, 2 at 2.96 and 4 at 3.07 Å) and 4 Ga at 2.98 Å", "Au4": "2 Ga at 2.74 Å and 10 Au at 2.84 to 3.25 Å", "Au5": "3 Ga (1 at 2.77 and 2 at 2.79 Å) and 10 Au at 2.91 to 3.25 Å", "Au6": "3 Ga (2 at 2.65 and 1 at 2.74 Å) and 9 Au at 2.85 to 3.07 Å [anticuboctahedron]", "Ga1": "10 Au (1 at 2.73, 6 at 2.74 and 3 at 2.77 Å)", "Ga2": "10 Au at 2.65 to 2.98 Å"}, "shortest_distances_of_other_pairs_Å": {"Ga–Ga": 3.42}, "lowest_mixture_of_other_formulas": [{"formula": "Au3Ga2", "space_group": "Pnma", "share_of_atoms": 0.556, "formation_energy_eV_per_atom": -0.187, "structure_is_from": "Alexandria"}, {"formula": "Au", "share_of_atoms": 0.444}], "energy_above_that_mixture_meV_per_atom": 27}, "measured": ["Measured at an unlisted temperature: a = 7.724 Å and c = 8.751 Å (Frank, Journal of the Less Common Metals, 1971; COD 1510585). The relaxed volume is 2.5% larger. In the measured cell, the relaxed fractional coordinates put every atom within 0.14 Å of its measured place. One Au atom's 2 nearest Ga in the measured crystal lie at a mean of 2.84 Å, and in the relaxed one the same atoms lie at a mean of 2.78 Å. Either the calculation or the measurement may be at fault, since published coordinates are often much less sure than the cell.", "Measured: volume 16.75 Å³/atom (diffraction)."], "notes_on_the_results": {"notes": ["The relaxed crystal is itself among the listed phases, one from the Materials Project, and the Materials Project or the COD lists a sample in its space group.", "No lower state came from starting with parallel spins."]}, "run_times": {"relaxation_and_ground_state": ["The learned potential PET-MAD, first guess at the structure, which DFT may not use (27 atoms): 14 s on 4 vCPUs (AMD EPYC).", "r²SCAN single point, 2 runs (27 atoms): 51 s (100 k-points, light settings) and 63 s (3×3×3 k-mesh, spin-polarised) on 4 vCPUs (AMD EPYC).", "r²SCAN single point, 3 runs (27 atoms): from 24 s to 26 s (both of those: 100 k-points, spin-polarised, light settings) on 16 vCPUs (AMD EPYC), summing to 76 s.", "r²SCAN relaxation (27 atoms, 100 k-points, 6 steps): 35 s on 16 vCPUs (AMD EPYC).", "r²SCAN single point with band energies (27 atoms, 5×5×5 k-mesh, bands at 72 k-points): 52 s on 16 vCPUs (AMD EPYC).", "r²SCAN single point with density of states (27 atoms, 4×4×4 k-mesh, 8×8×8 k-mesh for the density of states): 36 s on 16 vCPUs (AMD EPYC).", "r²SCAN+SOC single point with density of states (27 atoms, 4×4×4 k-mesh, 8×8×8 k-mesh for the density of states): 2.2 min on 16 vCPUs (AMD EPYC).", "Together these used 97 vCPU-minutes."]}}